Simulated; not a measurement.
{"formula": "BaMgTaN3", "space_group": "Cmcm", "property": "lattice thermal conductivity", "of": {"temperature_K": 600}, "method": {"name": "the phonons' Boltzmann equation by relaxation times, with three-phonon and isotope scattering, and wave-like tunnelling between branches, on forces from r²SCAN", "program": "The DFT code and phono3py 4.13, with our own scripts for the force constants", "known_error": "In our tests near 300 K, some in PBEsol, crystals that were too anharmonic for this method or had imaginary modes came out at 0.3 to 4 times the measured value."}, "notes": ["The crystal is taken as perfectly ordered, and any mixing of its elements on one kind of site, as in a solid solution, would usually lower the conductivity, and greatly if their masses differ widely.", "Wavevectors q are in the reciprocal axes of the conventional cell.", "The values leave out spin–orbit coupling.", "The remaining notes are on the crystal's structure and ground state.", "The gap in r²SCAN is typically 20 to 30% too narrow, by our tests."], "caution": "Some of these results are doubtful; see the notes after them.", "values": {"conductivity_W_per_m_K": null}, "structure": {"cell": {"a": 5.757, "b": 10.706, "c": 5.713}, "sites": [["Ba", "4c", 0, 0.24, 0.25], ["Mg", "4c", 0, 0.935, 0.25], ["Ta", "4c", 0, 0.5577, 0.25], ["N", "4c", 0, 0.7347, 0.25], ["N", "8e", 0.2613, 0, 0]], "relaxed_in": "r²SCAN", "starting_structure": "a calculated one from the Alexandria database"}, "ground_state": {"method": "r²SCAN", "program": "dft", "energy_above_hull_meV_per_atom": 1, "magnetic_order": "none"}, "notes_on_the_results": {"notes": ["The conductivity isn't settled, since the fitted force constants give imaginary phonons, among them one of 13i cm⁻¹ at q = (2/7, 0, 0) (in the Brillouin zone of Cmcm), moving the atoms mostly along c, with 41% of its kinetic energy on Ta, 40% on Ba and 14% on N, so the crystal may be unstable at 0 K in this method, though the error from the fit or the k-points can be as large in a soft mode.", "With the imaginary modes simply left out, phono3py gives 5.5 W/(m K) at 600 K, as a mean over directions, with principal values from 4.9 to 6.4. That is by relaxation times and tunnelling, and without four-phonon scattering. It may be far off, and counts as no value. In our test in DFT, five real crystals with modes of up to 110i cm⁻¹ came out at 0.3 to 1.9 times their measured conductivities.", "Its harmonic spectrum, by frozen waves, leaves it unsettled whether any mode is imaginary. The lowest came out at 8i cm⁻¹ at q = (0, 0, 1/3)."]}, "run_times": {"this_property": ["Drawing of randomly displaced supercells: 1 s on 4 vCPUs (AMD EPYC).", "r²SCAN single point, 90 runs: from 7 s (48 atoms, 9 k-points) to 18 s (60 atoms, 16 k-points) on 16 vCPUs (AMD EPYC), summing to 17 min.", "r²SCAN single point, 32 runs: from 17 s (36 atoms, 9 k-points) to 27 s (48 atoms, 2×2×2 k-mesh) on 4 vCPUs (AMD EPYC), summing to 11 min.", "r²SCAN DFPT permittivity and Born charges with their ground state (12 atoms, 96 k-points, further k-points of its own for the field's response): 29 s on 16 vCPUs (AMD EPYC).", "phono3py, harmonic phonons, after a fit of force constants to given forces (12 atoms, 810 q-points): 45 s on 16 vCPUs (AMD EPYC).", "phono3py, phonon Boltzmann transport by relaxation times with three-phonon scattering, after a fit of force constants to given forces (12 atoms, 810 q-points): 3.3 min on 16 vCPUs (AMD EPYC).", "Together these used 6.5 vCPU-hours."]}}